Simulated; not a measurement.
{"material": "amorphous Zr₆₀Ta₃₄Si₆", "family": "amorphous metals", "design": {"base": "Zr", "second": "Ta", "second_percent": 34, "third": "Si", "third_percent": 6, "fourth": null, "fourth_percent": 0}, "nominal_atomic_percent": {"Si": 6.0, "Ta": 34.0, "Zr": 60.0}, "method": "One cell of this glass, which learned potentials quenched from the melt and DFT then relaxed. One cell's values scatter about the glass's. So fast a quench leaves more disorder than a real glass has, and the composition may really crystallise or unmix. VASP then calculated the cells in r²SCAN at one k-point, without spin. A cell counts as relaxed if no force is over 0.15 eV/Å. For the moduli, our DFT code relaxed the atoms of this cell further, to a tolerance of 0.01 eV/Å, in r²SCAN at one k-point, at VASP's volume and with spin treated as in VASP. No atom moved by more than 0.04 Å. Our DFT code then relaxed the atoms again under each of six strains, at ±1%. A cell gives no moduli if an atom then moves by over 0.15 Å. One k-point is coarse for a metal, so a finer mesh could move the moduli either way. The moduli are Voigt's averages, an upper bound. Neighbours are counted within the mean of their solid-angle shells, and their means are over the atoms. The mean bond length averages each kind of bond's median. The formation energy is from the elements' crystals and molecules, whose runs had their own cutoff and k-meshes, with no correction.", "check_against_measurements": {"summary": "Against measurements on amorphous metals, this method's mean error, and its root-mean-square error in a change, were: density 3% high and 9% (31 cases); Young's modulus 9% low and 17% (58 cases, and 2 with no value). Over amorphous materials of all sorts, they were 1% high and 2% for 50 bond lengths, and 1% high and 13% for 53 coordination numbers. No formation energy or thermal conductivity was compared. Magnetisations were compared almost only for alloys rich in Fe, Co and Ni. The spins start parallel, so a dilute alloy can keep a moment here and really be no ferromagnet, as Co₄₅Y₅₅ did, with 0.12 T. Moduli for which DFT relaxed the atoms under strain, as here, weren't compared with measurements. In those that were, a learned potential proposed how the atoms shift, which relaxes them less fully, and so gives stiffer values. So this record's method is probably further below measured moduli, on average, than that comparison shows.", "properties": {"density": {"bar": "missed, with an error in a change of 9%, against a bar of 5.5% and 80% for predicting no change", "least_change_taken_as_resolved": "10%"}, "Young's modulus": {"bar": "unchecked", "least_change_taken_as_resolved": "22%"}}}, "atoms_in_the_cell": {"Si": 6, "Ta": 34, "Zr": 60}, "density_g_per_cm3": 9.289, "youngs_modulus_gpa": 77.083, "mean_coordination": 12.28, "mean_bond_length_angstrom": 3.121, "formation_energy_ev_per_atom": 0.04, "bulk_modulus_gpa": 115.062, "shear_modulus_gpa": 27.761, "failures": [], "structure_from_the_learned_potential": {"cubic_cell_side_angstrom": 12.848, "positions_angstrom": {"Si": [[7.836, 10.141, 6.431], [0.915, 2.002, 11.215], [9.412, 9.759, 1.467], [1.768, 0.166, 8.379], [11.568, 3.023, 1.964], [10.214, 8.427, 9.776]], "Ta": [[11.034, 10.894, 10.054], [2.973, 6.564, 5.907], [1.289, 2.765, 8.634], [7.393, 12.657, 7.532], [10.539, 6.375, 11.244], [9.984, 6.632, 4.626], [1.209, 4.149, 6.063], [12.592, 0.594, 1.436], [11.703, 3.57, 7.726], [5.809, 12.003, 9.99], [8.425, 4.585, 5.677], [5.181, 5.983, 10.346], [12.27, 4.094, 10.541], [10.327, 12.026, 7.723], [11.873, 1.076, 9.271], [7.356, 6.595, 3.61], [1.284, 7.736, 1.338], [10.131, 4.235, 12.828], [2.859, 7.197, 9.607], [7.955, 11.692, 2.642], [6.87, 4.643, 1.229], [6.767, 9.194, 2.052], [5.128, 7.278, 7.906], [3.608, 4.071, 4.741], [11.131, 11.412, 2.664], [4.622, 0.151, 7.681], [5.698, 5.677, 5.758], [0.587, 6.478, 11.584], [7.818, 7.423, 6.518], [3.886, 9.007, 1.349], [5.428, 0.886, 12.145], [0.09, 11.083, 8.089], [6.209, 3.864, 3.713], [7.848, 5.256, 11.539]], "Zr": [[2.499, 4.297, 10.794], [0.71, 12.072, 11.182], [5.241, 3.688, 11.924], [3.428, 1.2, 10.284], [5.44, 8.726, 4.85], [2.717, 11.481, 6.072], [2.062, 8.859, 7.148], [9.522, 1.116, 1.68], [4.454, 6.53, 2.951], [4.237, 1.278, 3.871], [9.144, 6.986, 1.292], [10.475, 9.075, 7.081], [11.678, 8.881, 12.609], [8.021, 1.526, 4.446], [9.563, 3.459, 9.887], [12.726, 0.935, 6.504], [7.727, 7.383, 9.548], [11.787, 5.859, 1.713], [6.318, 1.449, 1.849], [3.718, 11.428, 12.266], [8.838, 0.194, 10.154], [10.398, 11.743, 12.719], [11.188, 1.699, 12.015], [7.104, 4.899, 8.306], [4.555, 11.455, 2.452], [9.462, 11.947, 5.132], [5.163, 9.006, 10.753], [11.265, 1.224, 4.016], [1.438, 12.532, 3.613], [11.811, 8.574, 2.99], [6.054, 11.881, 5.052], [0.775, 5.747, 8.429], [2.779, 1.743, 6.278], [1.205, 2.619, 3.355], [6.363, 2.124, 9.402], [0.825, 3.893, 0.453], [5.368, 10.155, 7.598], [3.849, 4.392, 7.987], [2.992, 10.749, 9.299], [12.473, 10.617, 5.247], [1.501, 5.694, 3.4], [3.84, 3.67, 1.778], [6.064, 2.526, 6.384], [6.972, 11.391, 12.792], [7.963, 2.28, 12.204], [12.748, 7.088, 5.742], [9.136, 4.093, 2.853], [2.236, 8.986, 3.964], [11.442, 4.193, 4.807], [6.154, 7.202, 0.144], [10.267, 6.066, 7.904], [2.575, 1.126, 0.638], [3.339, 6.329, 12.733], [9.421, 1.976, 7.134], [12.843, 8.477, 9.434], [8.868, 9.213, 4.083], [1.939, 9.107, 11.74], [8.157, 10.25, 9.158], [8.578, 8.968, 11.886], [1.076, 10.661, 1.377]]}}, "structure_relaxed_by_dft": {"cubic_cell_side_angstrom": 12.823, "positions_angstrom": {"Si": [[7.979, 10.189, 6.527], [0.885, 2.017, 11.114], [9.517, 9.664, 1.587], [1.733, 0.088, 8.247], [11.55, 3.086, 1.98], [10.194, 8.422, 9.894]], "Ta": [[10.996, 10.929, 10.025], [3.103, 6.616, 5.878], [1.281, 2.698, 8.548], [7.333, 12.642, 7.473], [10.555, 6.334, 11.364], [10.006, 6.671, 4.682], [1.309, 4.089, 5.987], [12.436, 0.645, 1.496], [11.685, 3.487, 7.618], [5.768, 11.979, 9.95], [8.545, 4.569, 5.762], [5.21, 5.881, 10.29], [12.252, 4.118, 10.411], [10.233, 11.923, 7.637], [11.731, 1.062, 9.205], [7.413, 6.598, 3.679], [1.312, 7.802, 1.312], [10.041, 4.16, 0.048], [2.883, 7.082, 9.592], [7.849, 11.662, 2.469], [6.904, 4.575, 1.282], [6.701, 9.142, 2.128], [5.235, 7.304, 7.938], [3.619, 4.103, 4.651], [11.081, 11.516, 2.711], [4.588, 0.125, 7.583], [5.772, 5.692, 5.76], [0.592, 6.475, 11.508], [7.897, 7.398, 6.583], [3.883, 8.968, 1.282], [5.317, 0.83, 12.173], [0.043, 10.969, 7.945], [6.183, 3.889, 3.729], [7.863, 5.221, 11.59]], "Zr": [[2.526, 4.253, 10.689], [0.653, 12.068, 11.092], [5.241, 3.634, 11.96], [3.355, 1.115, 10.201], [5.498, 8.63, 4.892], [2.785, 11.46, 5.891], [2.188, 8.811, 7.229], [9.511, 1.19, 1.823], [4.529, 6.537, 2.94], [4.173, 1.147, 3.936], [9.152, 6.931, 1.396], [10.506, 9.006, 7.167], [11.686, 8.88, 12.584], [7.831, 1.432, 4.479], [9.561, 3.33, 9.974], [12.667, 0.848, 6.423], [7.706, 7.366, 9.615], [11.85, 5.866, 1.703], [6.176, 1.499, 1.883], [3.619, 11.385, 12.154], [8.75, 0.161, 10.1], [10.168, 11.72, 12.766], [11.208, 1.58, 11.972], [7.204, 4.882, 8.29], [4.44, 11.564, 2.28], [9.412, 12.032, 4.981], [5.08, 8.919, 10.705], [11.007, 1.688, 4.268], [1.331, 12.628, 3.611], [11.884, 8.626, 2.971], [6.159, 11.683, 4.927], [0.859, 5.672, 8.283], [2.741, 1.705, 6.169], [1.172, 2.684, 3.332], [6.231, 2.16, 9.348], [0.838, 3.899, 0.401], [5.375, 10.124, 7.539], [3.867, 4.351, 7.895], [2.991, 10.745, 9.221], [12.458, 10.56, 5.143], [1.602, 5.759, 3.351], [3.772, 3.657, 1.789], [6.07, 2.52, 6.31], [6.704, 11.193, 12.696], [7.927, 2.069, 12.195], [0.026, 7.327, 5.756], [9.188, 4.116, 2.97], [2.396, 9.047, 3.905], [11.591, 4.556, 4.885], [6.19, 7.152, 0.191], [10.284, 6.0, 8.025], [2.42, 1.066, 0.582], [3.328, 6.353, 12.659], [9.358, 1.915, 7.179], [12.774, 8.379, 9.397], [8.907, 9.197, 4.164], [1.819, 9.165, 11.605], [8.125, 10.216, 9.239], [8.571, 8.97, 12.006], [1.08, 10.737, 1.428]]}}, "run_times": ["tight r²SCAN relaxation in our DFT code, 6 runs (100 atoms): 38 to 109 s each on 16 vCPUs (AMD EPYC).", "r²SCAN relaxations in our DFT code at a strain of each sign, 24 runs (100 atoms): 75 to 408 s each on 16 vCPUs (AMD EPYC, Intel Xeon)."]}